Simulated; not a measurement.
{"formula": "MnTeS4", "space_group": "P2/m", "property": "electric field gradients and quadrupole couplings", "method": {"name": "r²SCAN+rVV10", "program": "dft", "known_error": "In our tests on 74 crystals, none a known magnet or with a U, 83 quadrupole couplings lay typically 10% from the measured ones, but small ones can be far off, and in four salts with nearly degenerate d orbitals Fe's Mössbauer splittings were mostly 1.6 to 3 times too large."}, "notes": ["The gradients are for atoms at rest. Vzz is the tensor's principal value of largest size. A coupling is the size of eQVzz/h, for the isotope's tabulated quadrupole moment Q (Stone, IAEA, INDC(NDS)-0833, 2021). A site's number counts its element's sites in the structure's order.", "Spin–orbit coupling is left out, which can move the gradients at and beside Te. In our tests it moved some heavy elements' by next to nothing, and Bi's in Bi₂Se₃ by over half.", "The gradients are those of the magnetic state, whose order, uneven filling of the orbitals or slight distortion can give a site a gradient or an asymmetry that the structure's symmetry forbids. Where it makes a site's atoms differ, the largest is given. An NQR line leaves out the hyperfine field of that order, which would split it.", "The remaining notes are on the crystal's structure and ground state.", "r²SCAN+rVV10 can give a metal moments that are too large, or that the real one lacks, and can choose the wrong order."], "caution": "Some of these results are doubtful; see the notes after them.", "structure": {"cell": {"a": 6.32, "b": 3.559, "c": 5.664, "beta": 91.52}, "sites": [["Mn", "1a", 0, 0, 0], ["Te", "1e", 0.5, 0.5, 0], ["S", "2m", 0.302, 0, 0.2543], ["S", "2n", 0.1349, 0.5, 0.7674]], "relaxed_in": "r²SCAN+rVV10", "starting_structure": "a calculated one from the Alexandria database"}, "values": {"sites": {"Mn": {"Vzz_1e21_V_per_m2": -1.49, "asymmetry": 0.8, "Vzz_axis": "towards a neighbouring S", "isotope": "55Mn", "quadrupole_coupling_size_MHz": 11.9, "highest_NQR_line_MHz": 3.24}, "Te": {"Vzz_1e21_V_per_m2": 5.4, "asymmetry": 0.16}, "S1": {"Vzz_1e21_V_per_m2": 4.51, "asymmetry": 0.99, "isotope": "33S", "quadrupole_coupling_size_MHz": 7.57, "highest_NQR_line_MHz": 4.36}, "S2": {"Vzz_1e21_V_per_m2": 4.4, "asymmetry": 0.92, "isotope": "33S", "quadrupole_coupling_size_MHz": 7.38, "highest_NQR_line_MHz": 4.18}}}, "ground_state": {"method": "r²SCAN+rVV10", "program": "dft", "energy_above_hull_meV_per_atom": 88, "magnetic_order": "antiferromagnetic"}, "notes_on_the_results": {"notes": ["By Löwdin's projections, Mn's d orbitals hold 5.43 electrons, and dxy + dx²−y² − (dxz + dyz)/2 − dz² is −0.07, with z along the axis of Vzz. These counts move charge from anions to cations, so they compare only between sites with like neighbours, and to about 0.03 electron. A positive imbalance makes Vzz more positive, but uneven p orbitals, which aren't counted, often outweigh it.", "At Te, S1 and S2, a coarser mesh of k-points may change the gradient by up to a quarter, or by 0.04 × 10²¹ V/m² where it is small.", "Where the asymmetry is near 1, Vzz's sign and axis say little.", "The remaining notes are on the crystal's structure and ground state.", "The ground state's bands, in r²SCAN+rVV10, touch or overlap only slightly, and that functional can close a real gap."]}, "run_times": {"this_property": ["r²SCAN+rVV10 single point with electric field gradients, 2 runs (12 atoms, spin-polarised): 28 s (336 k-points) and 51 s (756 k-points) on 16 vCPUs (AMD EPYC).", "r²SCAN+rVV10 single point (12 atoms, 336 k-points, spin-polarised): 31 s on 16 vCPUs (AMD EPYC).", "Together these used 29 vCPU-minutes."]}}